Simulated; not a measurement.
{"formula": "La3CuSiS7", "space_group": "P6_3", "property": "point defect", "of": {"defect": "Al on Si's site"}, "method": {"name": "HSE06 supercell at one k-point, with the atoms held where r²SCAN left them after a search in PBEsol, and corrected for its size", "program": "VASP 6.6.1, with our DFT code for the band gap and the permittivities, and pydefect 0.10.1 for the correction", "known_error": "Only two deep acceptors' levels were checked, which were 0.06 and 0.13 eV deeper than measured; it binds localised holes less deeply than our study in r²SCAN, by up to 2 eV in the widest gaps."}, "notes": ["Charges from +1 to −1 were calculated, in a supercell of 48 atoms whose images lie 10.4 Å apart. There, at one mean-value k-point, away from Γ, VASP relaxed ten defect structures with PBEsol, and then, with r²SCAN, the best at each charge that the defect held. A relaxation stops, often at its first step in the second functional, once it is predicted to gain under 4 meV more in the first or 8 meV in the second, and that gain is counted. One that runs out of steps may have up to 50 meV left. The size correction (after Kumagai and Oba) uses a static permittivity of 14.1 to 15.8 by axis.", "Only the nearest neighbours are listed, so longer bonds may be left out.", "The remaining notes are on the crystal's structure and ground state.", "r²SCAN puts Cu's and Ag's filled d levels too high, so such a compound's gap is typically 0.6 to 1.1 eV too narrow, and can close."], "caution": "Some of these results are doubtful; see the notes after them.", "structure": {"cell": {"a": 10.358, "c": 5.851}, "sites": [["La", "6c", 0.1233, 0.3568, 0], ["Cu", "2a", 0, 0, 0.0223], ["Si", "2b", "1/3", "2/3", 0.4138], ["S", "2b", "1/3", "2/3", 0.7732], ["S", "6c", 0.0843, 0.2466, 0.5135], ["S", "6c", 0.1161, 0.5899, 0.2752]], "relaxed_in": "r²SCAN", "starting_structure": "a calculated one from the Materials Project"}, "values": {"host_band_gap_eV": 2.67, "stable_charges": [0, -1], "further_charges_may_be_stable": true, "transition_levels": [{"charges": "0/-1", "above_valence_band_eV": null, "below_conduction_band_eV": null}]}, "ground_state": {"method": "r²SCAN", "program": "our DFT code", "energy_above_hull_meV_per_atom": 0, "magnetic_order": "none"}, "notes_on_the_results": {"notes": ["VASP then ran HSE06 on three of the defect's structures and on the perfect cell, with the atoms held. Those are the states that were stable in r²SCAN or might become so, and the hybrid hasn't tested any other charge. The valence-band top is the perfect cell's highest level, moved by r²SCAN's step from its k-point to the true top, and the gap of 2.7 eV is HSE06's by our DFT code.", "A carrier is widely spread in the hybrid. In so small a cell its exchange with itself and the size correction then make its level too deep, so that isn't settled. In our tests such acceptors came out 0.15 to 0.35 eV deeper than measured.", "As the Fermi level rises through the gap, the defect's charge goes from 0 to −1. (0/−1) isn't settled, and came out 0.30 eV above the valence-band top and 2.37 eV below the conduction-band bottom. No positive state was found to be stable in the gap (but no starting structure put a second hole into the first one's distortion).", "Counting from the valence-band top, the study from r²SCAN's energies, in the same gap, has (0/−1) at 0.45 eV. That study's energy at a charge of 0 isn't plain r²SCAN's, whose self-interaction tends to spread a carrier. The trapped hole's energy is taken from its orbital, as calculated in the same structure without that carrier.", "At a charge of −1, it has 4 S at 2.20 to 2.26 Å, where Si had 4 S at 2.10 to 2.14 Å. At a charge of 0, with one unpaired electron and 42% of the atoms' spin on one Cu, it has 4 S at 2.19 to 2.26 Å, where Si had 4 S at 2.10 to 2.14 Å.", "At a charge of 0 a carrier has a wide orbital, which in so small a cell gains up to 0.12 eV too much by exchange with itself, so it may be bound that much less. With self-interaction taken out, the study in r²SCAN traps a hole 0.45 eV from the valence-band top, at a charge of 0. Methods can differ by half an eV or more on such a carrier, even on one structure.", "Much of the conduction-band bottom lies on La, whose 4f levels r²SCAN misplaces, so the defect's levels are less sure than usual.", "HSE06 often makes so wide a gap too narrow, by a few tenths of an eV or, in the widest, by over 2 eV, so levels may lie further from one edge or both than is given, and one just inside the true gap may be missed."]}, "run_times": {"this_property": ["Our DFT code, r²SCAN single point (24 atoms, 36 k-points): 25 s on 4 vCPUs (AMD EPYC).", "Our DFT code, HSE06 single point with band energies (24 atoms, 36 k-points, bands at 2 k-points): 3.6 min on 32 vCPUs (AMD EPYC).", "Our DFT code, r²SCAN single point with band energies (24 atoms, 45 k-points, bands at 4 k-points): 33 s on 4 vCPUs (AMD EPYC).", "Our DFT code, r²SCAN DFPT Γ-point phonons, permittivity and Born charges with their ground state (24 atoms, 45 k-points, further k-points of its own for the field's response): 2.7 min on 16 vCPUs (AMD EPYC).", "pydefect, finite-size charge corrections, 15 runs: 1 to 5 s each on 4 vCPUs, summing to 33 s.", "Its runs, timed or not, include those on the perfect crystal, and the semilocal search for the defect's structures."]}}